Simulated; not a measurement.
{"formula": "Sc2GeSe4", "space_group": "Fd-3m", "property": "infrared spectrum", "method": {"name": "r²SCAN+rVV10, from the harmonic vibrations at Γ and the Born charges, with the response to a field in r²SCAN", "program": "dft", "known_error": "In our tests of r²SCAN on 200 measured infrared and Raman lines of 41 crystals, half of the frequencies were within 1.6% and nine in ten within 7%, soft ones worst, but no intensity was compared with a measurement."}, "notes": ["By symmetry, the optical modes are A1g + Eg + 3T2g, seen in Raman spectra alone; 4T1u, seen in infrared spectra alone; and 2A2u + 2Eu + T1g + 2T2u, seen in neither.", "Only a few kinds of bond are examined in naming a mode's motion, so it may also stretch others.", "The lines are at their harmonic, transverse frequencies. Stability away from Γ wasn't calculated. Intensities are areas, averaged over directions and for a mole of the formula as it's written. A relative one has the largest as 100, and is null where symmetry forbids the line. Only the main shares of the kinetic energy are given."], "caution": "The crystal's structure or ground state is in some doubt; see the notes after the results.", "structure": {"origin_choice": 2, "cell": {"a": 11.253}, "sites": [["Sc", "16c", 0, 0, 0], ["Ge", "8b", 0.375, 0.375, 0.375], ["Se", "32e", 0.2402, 0.2402, 0.2402]], "relaxed_in": "r²SCAN+rVV10", "starting_structure": "a calculated one from the Open Quantum Materials Database"}, "values": {"infrared_active_lines": 4, "strongest_line_cm-1": 204, "its_intensity_km_per_mol": 2451, "total_intensity_km_per_mol": 3843, "highest_polar_longitudinal_frequency_cm-1": 284, "lines": [{"frequency_cm-1": 70, "symmetry": "T1u", "relative_intensity": 0, "raman_active": false, "kinetic_energy": "Se 65%, Ge 22%"}, {"frequency_cm-1": 71, "symmetry": "T2u", "relative_intensity": null, "raman_active": false, "kinetic_energy": "Se 71%, Sc 29%"}, {"frequency_cm-1": 97, "symmetry": "T2g", "relative_intensity": null, "raman_active": true, "kinetic_energy": "Se 53%, Ge 47%"}, {"frequency_cm-1": 103, "symmetry": "Eu", "relative_intensity": null, "raman_active": false, "kinetic_energy": "Se 63%, Sc 37%"}, {"frequency_cm-1": 122, "symmetry": "T1g", "relative_intensity": null, "raman_active": false, "kinetic_energy": "Se 100%"}, {"frequency_cm-1": 125, "symmetry": "Eg", "relative_intensity": null, "raman_active": true, "kinetic_energy": "Se 100%"}, {"frequency_cm-1": 162, "symmetry": "T2g", "relative_intensity": null, "raman_active": true, "kinetic_energy": "Se 99%"}, {"frequency_cm-1": 167, "symmetry": "T1u", "relative_intensity": 11, "raman_active": false, "kinetic_energy": "Ge 49%, Se 39%", "motion": "stretches Ge–Se"}, {"frequency_cm-1": 167, "symmetry": "A2u", "relative_intensity": null, "raman_active": false, "kinetic_energy": "Se 88%"}, {"frequency_cm-1": 184, "symmetry": "T2g", "relative_intensity": null, "raman_active": true, "kinetic_energy": "Ge 52%, Se 48%", "motion": "stretches Ge–Se"}, {"frequency_cm-1": 193, "symmetry": "T2u", "relative_intensity": null, "raman_active": false, "kinetic_energy": "Sc 71%, Se 29%", "motion": "stretches Sc–Se"}, {"frequency_cm-1": 197, "symmetry": "A1g", "relative_intensity": null, "raman_active": true, "kinetic_energy": "Se 100%"}, {"frequency_cm-1": 197, "symmetry": "Eu", "relative_intensity": null, "raman_active": false, "kinetic_energy": "Sc 63%, Se 37%", "motion": "stretches Sc–Se"}, {"frequency_cm-1": 204, "symmetry": "T1u", "relative_intensity": 100, "raman_active": false, "kinetic_energy": "Sc 68%, Se 24%", "motion": "stretches Sc–Se"}, {"frequency_cm-1": 255, "symmetry": "T1u", "relative_intensity": 45, "raman_active": false, "kinetic_energy": "Sc 89%", "motion": "stretches Sc–Se"}, {"frequency_cm-1": 286, "symmetry": "A2u", "relative_intensity": null, "raman_active": false, "kinetic_energy": "Sc 88%", "motion": "stretches Sc–Se"}]}, "ground_state": {"method": "r²SCAN+rVV10", "program": "dft", "energy_above_hull_meV_per_atom": 88, "magnetic_order": "none"}, "notes_on_the_results": {"notes": ["The Born charges, as means over directions and each element's atoms, are 4.12 for Sc, 2.77 for Ge and −2.75 for Se. A line's dipole needn't follow from the mean Born charges, since their principal values run from −4.36 to −1.95 for Se. A flat surface's strongest phonon polariton, at which the permittivity is −1, lies at 281 cm⁻¹.", "The remaining notes are on the crystal's structure and ground state.", "Another structure of this formula, one built by analogy in space group Pnma, lies 16 meV per atom below the crystal.", "At its size, the gap in r²SCAN+rVV10 is typically 20 to 40% too narrow, by our tests, and can be under half the real one."]}, "run_times": {"this_property": ["r²SCAN+rVV10 finite-difference Γ-point phonons with their ground state (14 atoms, 4×4×4 k-mesh): 46 s on 16 vCPUs (AMD EPYC).", "r²SCAN DFPT permittivity and Born charges with their ground state (14 atoms, 4×4×4 k-mesh, 6×6×6 k-mesh for the density and further k-points of its own for the field's response): 46 s on 16 vCPUs (AMD EPYC).", "Together these used 25 vCPU-minutes."]}}